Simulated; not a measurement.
{"formula": "NbPd5Zn4", "space_group": "P4/mmm", "property": "plasma frequency and Fermi velocity", "method": {"name": "r²SCAN", "program": "The DFT code and BoltzTraP2 26.3.1", "known_error": "In our tests on 28 metals, its plasma frequencies missed the measured ones by 13% in the median and were mostly too high, most of all in the magnets Fe and FeSn, at 1.7 and 2.6 times the measured."}, "notes": ["BoltzTraP2 interpolated the bands from 162 irreducible k-points. The sums over the Fermi surface are at 300 K, without spin–orbit coupling. The plasma frequency is Drude's, unscreened. All electrons are taken to have one mean free path λ, which isn't calculated. Correlations that make electrons heavier are left out."], "values": {"plasma_frequency_eV": 5.38, "rms_fermi_velocity_1e5_m_per_s": 6.72, "resistivity_times_mean_free_path_1e-16_ohm_m2": 12.3, "lowest_plasma_frequency_eV": 5.24, "highest_plasma_frequency_eV": 5.65, "resistivity_times_mean_free_path_along_best_axis_1e-16_ohm_m2": 12.0, "resistivity_times_mean_free_path_along_worst_axis_1e-16_ohm_m2": 12.5}, "structure": {"cell": {"a": 2.864, "c": 17.505}, "sites": [["Nb", "1a", 0, 0, 0], ["Pd", "1d", 0.5, 0.5, 0.5], ["Pd", "2h", 0.5, 0.5, 0.1136], ["Pd", "2h", 0.5, 0.5, 0.3065], ["Zn", "2g", 0, 0, 0.2102], ["Zn", "2g", 0, 0, 0.4033]], "relaxed_in": "r²SCAN", "starting_structure": "a calculated one from the Alexandria database"}, "ground_state": {"method": "r²SCAN", "program": "dft", "energy_above_hull_meV_per_atom": 5, "magnetic_order": "none"}, "notes_on_the_results": {"notes": ["The plasma frequency is 5.24 eV in the ab plane and 5.65 along c, with a root mean square of 5.38. On their own k-mesh, these sums have 0.35 states per eV and atom at the Fermi level.", "The resistivity times λ is 12.5 × 10⁻¹⁶ Ω m² in the ab plane and 12.0 along c, with a harmonic mean of 12.3."]}, "run_times": {"this_property": ["r²SCAN single point with band energies (10 atoms, 392 k-points, bands at 70 k-points): 12 s on 4 vCPUs (AMD EPYC).", "r²SCAN single point with band energies, 2 runs (10 atoms, 392 k-points): 10 s (bands at 162 k-points) and 15 s (bands at 320 k-points) on 16 vCPUs (AMD EPYC).", "BoltzTraP2, band interpolation and Boltzmann transport, 2 runs (10 atoms, 9 bands): 15 s (70 irreducible k-points) and 15 s (162 irreducible k-points) on 4 vCPUs (AMD EPYC).", "Together these used 9.5 vCPU-minutes."]}}